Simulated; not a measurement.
{"material": "amorphous Ta₆₀Zr₃₄Te₆ oxide", "family": "optical oxide films and glasses", "design": {"base": "Ta", "second": "Zr", "second_percent": 34, "third": "Te", "third_percent": 6, "fourth": null, "fourth_percent": 0}, "nominal_atomic_percent": {"O": 69.7, "Ta": 18.18, "Te": 1.82, "Zr": 10.3}, "method": "One cell of this glass, which learned potentials quenched from the melt and DFT then relaxed. One cell's values scatter about the glass's. Springs kept the hot anions from pairing. So fast a quench leaves more disorder than a real glass has, and the composition may really crystallise or unmix. VASP then calculated the cells in r²SCAN+rVV10 at one k-point, without spin. A cell counts as relaxed if no force is over 0.15 eV/Å. A learned potential proposes how the ions follow a strain or a field, and directions in which it slides are pinned. That can leave one cell's modulus a fifth too high. The moduli are Voigt's averages, an upper bound. Neighbours are counted within 1.32 times the cation's usual distance to its three nearest anions, and their means are over the cations. The mean bond length averages each kind of bond's median. The formation energy is from the elements' crystals and molecules, whose runs had their own cutoff and k-meshes, with no correction. The electrons' responses are plain r²SCAN's. The spectrum is of independent electrons on a finer mesh, with the empty bands raised by HSE06's shift. Tauc's line is fitted where α is 30,000 to 200,000 per cm, and no gap is given where it ends well below the cells' lowest transitions. The index is at 633 nm, from ε∞ in a finite field, with that spectrum's dispersion.", "check_against_measurements": {"summary": "Against measurements on dense films and bulk glasses of oxides and oxynitrides, this method's mean error, and its root-mean-square error in a change, were: density 1% low and 5% (45 cases); Young's modulus 18% low and 21% (29 cases); index 1% high and 3% (34 cases); dielectric constant κ 3% low and 37% (76 cases); Tauc gap 13% low and 23% (31 cases, and 1 with no value). Over amorphous materials of all sorts, they were 1% high and 2% for 50 bond lengths, and 1% high and 13% for 53 coordination numbers. No formation energy or thermal conductivity was compared.", "properties": {"density": {"bar": "met", "least_change_taken_as_resolved": "12%"}, "Young's modulus": {"bar": "missed, with an error in a change of 21% (23% among films), against a bar of 11% and 64% for predicting no change", "least_change_taken_as_resolved": "26%"}, "refractive index": {"bar": "missed, with an error in a change of 4.1% among films, against a bar of 3.5% and 19% for predicting no change", "least_change_taken_as_resolved": "7%"}, "dielectric constant κ": {"bar": "missed, with an error in a change of 37% (45% among films), against a bar of 15% and 90% for predicting no change", "least_change_taken_as_resolved": "57%"}, "Tauc gap": {"bar": "missed, with an error in a change of 23%, against a bar of 9% and 39% for predicting no change", "least_change_taken_as_resolved": "26%"}, "mean bond length": {"bar": "missed, with an error in a change of 2.7% among films, against a bar of 2% and 22% for predicting no change", "least_change_taken_as_resolved": "4%"}, "mean coordination number": {"bar": "missed, with an error in a change of 13% (15% among films), against a bar of 10% and 69% for predicting no change", "least_change_taken_as_resolved": "17%"}}}, "known_limit": "In the comparison with measurements, five of nine films with much La or Zr had a calculated κ of 1.6 to 1.8 times the measured one, though two of LaLuO₃ had a third too little. So a rise in κ that comes from adding either may not be real.", "atoms_in_the_cell": {"O": 69, "Ta": 18, "Te": 2, "Zr": 10}, "density_g_per_cm3": 7.059, "youngs_modulus_gpa": 120.099, "mean_coordination": 6.133, "mean_bond_length_angstrom": 2.04, "formation_energy_ev_per_atom": -3.121, "bulk_modulus_gpa": 91.867, "shear_modulus_gpa": 46.836, "failures": [], "structure_from_the_learned_potential": {"cubic_cell_side_angstrom": 10.942, "positions_angstrom": {"O": [[8.229, 10.817, 3.91], [9.589, 4.299, 1.138], [7.167, 2.599, 3.295], [7.857, 5.559, 0.047], [7.897, 5.158, 2.865], [1.712, 4.697, 0.068], [1.247, 0.775, 3.063], [5.677, 5.265, 7.763], [9.577, 8.402, 4.587], [4.114, 3.089, 10.699], [8.296, 1.963, 8.959], [10.777, 6.518, 0.656], [10.376, 1.995, 10.631], [1.435, 6.911, 9.054], [5.501, 7.703, 9.277], [10.101, 4.685, 9.448], [4.918, 9.585, 5.926], [3.182, 10.638, 1.615], [10.186, 8.648, 9.862], [2.87, 0.919, 9.326], [7.571, 2.326, 0.734], [0.948, 2.731, 5.313], [3.909, 7.912, 4.025], [8.301, 1.175, 6.469], [1.618, 8.317, 1.9], [1.653, 3.212, 8.864], [9.398, 3.379, 5.052], [7.355, 7.49, 2.269], [4.036, 6.964, 6.689], [10.346, 5.667, 3.045], [10.705, 10.376, 1.177], [7.372, 10.345, 9.534], [1.381, 7.706, 5.579], [5.07, 5.861, 2.164], [3.263, 4.988, 8.581], [6.717, 8.807, 4.174], [3.273, 4.722, 5.56], [10.62, 2.25, 7.824], [5.884, 1.049, 6.616], [4.404, 3.198, 2.319], [5.661, 3.683, 5.202], [9.604, 8.122, 1.969], [5.787, 0.666, 3.609], [0.411, 10.825, 8.646], [5.035, 8.574, 1.633], [9.338, 1.548, 2.301], [1.7, 1.483, 0.333], [7.769, 10.068, 1.57], [3.503, 1.817, 4.642], [5.044, 5.386, 10.283], [5.958, 6.348, 4.787], [1.693, 9.167, 10.491], [5.818, 0.502, 0.908], [7.597, 9.862, 7.151], [10.262, 8.269, 7.283], [10.852, 0.425, 5.44], [2.204, 1.349, 6.909], [2.837, 8.799, 7.811], [7.614, 7.924, 10.406], [4.081, 2.84, 7.54], [0.436, 3.153, 2.349], [6.871, 4.028, 9.349], [7.941, 6.795, 8.12], [5.527, 1.544, 9.072], [3.345, 7.074, 0.068], [0.82, 5.023, 7.227], [4.344, 9.878, 10.42], [2.357, 5.315, 2.454], [2.371, 10.151, 5.28]], "Ta": [[0.919, 5.05, 9.148], [0.128, 8.538, 0.699], [6.772, 6.237, 9.5], [3.177, 8.847, 0.904], [5.537, 7.311, 3.169], [1.741, 0.928, 4.871], [0.693, 4.951, 1.761], [9.993, 1.939, 6.129], [7.316, 1.043, 2.095], [0.197, 1.264, 1.568], [4.955, 3.728, 9.118], [0.842, 1.556, 9.371], [8.359, 9.053, 3.206], [3.384, 8.577, 5.75], [7.203, 0.79, 8.153], [4.988, 5.318, 5.992], [8.84, 6.199, 1.638], [5.104, 2.481, 3.866]], "Te": [[10.566, 7.167, 5.691], [3.95, 0.84, 7.681]], "Zr": [[9.05, 3.541, 3.122], [3.632, 6.96, 8.879], [8.628, 3.455, 10.377], [3.757, 4.856, 1.01], [0.958, 8.917, 8.518], [2.132, 3.582, 6.729], [6.68, 10.567, 5.377], [3.881, 0.902, 0.226], [8.492, 8.65, 8.636], [6.27, 9.434, 0.098]]}}, "structure_relaxed_by_dft": {"cubic_cell_side_angstrom": 10.915, "positions_angstrom": {"O": [[8.207, 10.802, 3.898], [9.593, 4.296, 1.144], [7.139, 2.572, 3.337], [7.847, 5.523, 0.044], [7.862, 5.136, 2.846], [1.692, 4.671, 0.079], [1.222, 0.728, 3.052], [5.664, 5.265, 7.766], [9.571, 8.371, 4.569], [4.1, 3.092, 10.674], [8.29, 1.925, 8.97], [10.764, 6.499, 0.651], [10.348, 1.998, 10.628], [1.448, 6.908, 9.045], [5.506, 7.721, 9.291], [10.062, 4.691, 9.419], [4.905, 9.549, 5.889], [3.194, 10.62, 1.641], [10.168, 8.621, 9.817], [2.868, 0.929, 9.293], [7.553, 2.385, 0.795], [0.922, 2.728, 5.282], [3.887, 7.869, 3.994], [8.272, 1.188, 6.464], [1.609, 8.3, 1.908], [1.644, 3.22, 8.835], [9.339, 3.403, 5.045], [7.352, 7.473, 2.253], [4.04, 6.95, 6.684], [10.321, 5.675, 3.059], [10.66, 10.353, 1.157], [7.34, 10.293, 9.479], [1.377, 7.676, 5.527], [5.088, 5.842, 2.148], [3.254, 4.982, 8.554], [6.699, 8.781, 4.147], [3.268, 4.717, 5.532], [10.577, 2.269, 7.813], [5.852, 1.05, 6.58], [4.399, 3.18, 2.323], [5.656, 3.662, 5.226], [9.575, 8.1, 1.937], [5.75, 0.639, 3.564], [0.384, 10.814, 8.62], [5.04, 8.549, 1.631], [9.304, 1.521, 2.316], [1.698, 1.466, 0.332], [7.743, 10.039, 1.555], [3.481, 1.803, 4.645], [5.043, 5.388, 10.234], [5.977, 6.326, 4.786], [1.704, 9.146, 10.467], [5.814, 0.503, 0.874], [7.588, 9.831, 7.099], [10.255, 8.232, 7.244], [10.804, 0.42, 5.441], [2.173, 1.357, 6.898], [2.83, 8.782, 7.781], [7.632, 7.886, 10.382], [4.052, 2.822, 7.523], [0.427, 3.133, 2.367], [6.872, 4.008, 9.308], [7.919, 6.775, 8.07], [5.519, 1.566, 9.041], [3.348, 7.037, 0.103], [0.808, 5.033, 7.207], [4.309, 9.849, 10.403], [2.374, 5.289, 2.47], [2.365, 10.125, 5.29]], "Ta": [[0.914, 5.056, 9.14], [0.133, 8.527, 0.689], [6.774, 6.225, 9.483], [3.179, 8.834, 0.926], [5.539, 7.295, 3.172], [1.709, 0.909, 4.853], [0.695, 4.946, 1.786], [9.962, 1.962, 6.11], [7.281, 1.026, 2.102], [0.182, 1.272, 1.565], [4.961, 3.701, 9.087], [0.844, 1.566, 9.352], [8.352, 9.034, 3.187], [3.364, 8.537, 5.73], [7.182, 0.791, 8.125], [4.988, 5.304, 5.988], [8.822, 6.188, 1.628], [5.092, 2.468, 3.874]], "Te": [[10.545, 7.133, 5.662], [3.909, 0.835, 7.642]], "Zr": [[9.01, 3.524, 3.108], [3.639, 6.946, 8.872], [8.619, 3.44, 10.359], [3.76, 4.871, 1.005], [0.962, 8.915, 8.495], [2.108, 3.59, 6.697], [6.65, 10.535, 5.351], [3.876, 0.912, 0.235], [8.482, 8.622, 8.582], [6.254, 9.389, 0.077]]}}, "run_times": ["melt and quench on the learned potential PET-MAD-S 1.6 (with VASP's single points, to correct its pressure), 6 runs (99 atoms): 6,226 to 6,642 s each on 4 vCPUs (AMD EPYC).", "r²SCAN+rVV10 relaxation in VASP, 6 runs (99 atoms): 352 to 3,402 s each on 16 vCPUs (AMD EPYC, Intel Xeon).", "r²SCAN response to a field in VASP, 4 runs (99 atoms): 1,950 to 2,054 s each on 16 vCPUs (AMD EPYC, Intel Xeon).", "r²SCAN+rVV10 force constants in VASP, 4 runs (99 atoms): 549 to 805 s each on 16 vCPUs (AMD EPYC, Intel Xeon).", "r²SCAN+rVV10 elastic constants in VASP, 6 runs (99 atoms): 1,025 to 1,833 s each on 16 vCPUs (AMD EPYC, Intel Xeon).", "HSE06 levels in VASP, 4 runs (99 atoms): 171 to 425 s each on 16 vCPUs (AMD EPYC, Intel Xeon).", "r²SCAN optical spectrum in VASP, 4 runs (99 atoms): 807 to 1,330 s each on 16 vCPUs (AMD EPYC)."]}